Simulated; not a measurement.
{"formula": "Sc3PdAu2", "space_group": "P4/mmm", "property": "relaxed structure and formation energy", "method": {"name": "r²SCAN", "program": "our DFT code", "known_error": "On alloys and other crystals with few anions or none in our tests, it missed measured formation enthalpies by 0.05 eV per atom and volumes by 1.5% on average. Its competing phases and elements may have used one too. Put on one zero, their energies agreed within 0.13 meV per atom in nine of ten, but about one magnetic run in fifty ended in another state."}, "notes": ["A learned potential took the relaxation's first steps, and DFT finished it. No distortion of lower symmetry was looked for, except any that an order of spins or orbitals brings, so the crystal may be unstable against one.", "The values with spin–orbit coupling rest on a further run, with no atom moved. All the others leave it out. In our tests on six compounds, our DFT code and VASP differed by 0.01 eV per atom on average in the coupling's effect on the formation energy.", "The hull is built from a list of measured and predicted phases of these elements, in the same method. Most of those were relaxed by a learned potential and then loosely by DFT, which in a few left the potential's cell as it was.", "In our tests the cohesive energies of 22 transition metals missed by 0.4 eV per atom on average, and a compound carries its elements' errors in proportion.", "The states at the Fermi level are averaged over about 0.1 eV.", "A label such as Sc1 counts that element's sites, in the structure's order.", "The formation energy is relative to hcp Sc (ferromagnetic in r²SCAN, unlike the real metal; the moments lower that metal by about 40 meV per Sc atom), fcc Pd (ferromagnetic in r²SCAN, unlike the real metal; the moments lower that metal by about 10 meV per Pd atom) and fcc Au.", "Our list of phases has no other structure of this formula, so none was compared."], "values": {"formation_energy_eV_per_atom": -0.87, "energy_above_hull_meV_per_atom": 6, "cohesive_energy_eV_per_atom": 4.71, "band_gap_eV": 0.0, "states_at_fermi_level_per_eV_per_atom": 0.6, "unenhanced_sommerfeld_coefficient_mJ_per_K2_per_mol_of_atoms": 1.41, "density_g_per_cm3": 9.31, "volume_Å3_per_atom": 18.88, "magnetic_order": "none", "formation_energy_with_spin_orbit_eV_per_atom": -0.895, "band_gap_with_spin_orbit_eV": 0.0, "states_at_fermi_level_with_spin_orbit_per_eV_per_atom": 0.58, "dimensions_of_bonding": 3, "is_polar": false, "nearest_neighbours_Å": {"Sc–Pd": 2.87, "Sc–Au": 2.91}, "neighbours": {"Sc1": "8 Au at 2.94 Å and 6 Sc (4 at 3.36 and 2 at 3.41 Å)", "Sc2": "4 Pd at 2.87 Å, 4 Au at 2.91 Å and 6 Sc (1 at 3.22, 4 at 3.36 and 1 at 3.41 Å)", "Pd": "8 Sc at 2.87 Å, 2 Au at 3.29 Å and 4 Pd at 3.36 Å", "Au": "8 Sc (4 at 2.91 and 4 at 2.94 Å), 1 Pd at 3.29 Å and 5 Au (4 at 3.36 and 1 at 3.46 Å)"}, "lowest_mixture_of_other_formulas": [{"formula": "ScAu", "space_group": "Cmcm", "share_of_atoms": 0.667, "formation_energy_eV_per_atom": -0.86, "structure_is_by_analogy": true}, {"formula": "ScPd", "space_group": "Pm-3m", "share_of_atoms": 0.333, "formation_energy_eV_per_atom": -0.908, "structure_is_from": "the Materials Project"}], "energy_above_that_mixture_meV_per_atom": 6}, "structure": {"cell": {"a": 3.36, "c": 10.033}, "sites": [["Sc", "1a", 0, 0, 0], ["Sc", "2g", 0, 0, 0.3398], ["Pd", "1d", 0.5, 0.5, 0.5], ["Au", "2h", 0.5, 0.5, 0.1722]], "relaxed_in": "r²SCAN", "before_relaxation": {"source": "a calculated one from the Alexandria database", "space_group": "P4/mmm", "cell": {"a": 3.392, "c": 10.014}, "sites": [["Sc", "1a", 0, 0, 0], ["Sc", "2g", 0, 0, 0.339], ["Pd", "1d", 0.5, 0.5, 0.5], ["Au", "2h", 0.5, 0.5, 0.1714]]}}, "notes_on_the_results": {"notes": ["The ScAu in the mixture lies 5 meV per atom below a measured form, which is in space group Pm-3m (COD 1510291).", "The relaxed crystal is itself among the listed phases, one from Alexandria.", "No lower state came from starting with parallel or opposed spins."]}, "run_times": {"relaxation_and_ground_state": ["The learned potential PET-MAD, first guess at the structure, which DFT may not use (6 atoms): 10 s on 4 vCPUs (Intel Xeon).", "Our DFT code, r²SCAN single point, 12 runs: from 10 s (6 atoms, 100 k-points, spin-polarised) to 22 s (12 atoms, 144 k-points, spin-polarised, light settings) on 4 vCPUs (AMD EPYC), summing to 3.0 min.", "Our DFT code, r²SCAN relaxation (6 atoms, 324 k-points, 4 steps): 15 s on 4 vCPUs (AMD EPYC).", "Our DFT code, r²SCAN single point with band energies (6 atoms, 384 k-points, bands at 196 k-points): 23 s on 4 vCPUs (AMD EPYC).", "Our DFT code, r²SCAN single point with density of states (6 atoms, 144 k-points, 1,152-point k-mesh for the density of states): 12 s on 4 vCPUs (AMD EPYC).", "Our DFT code, r²SCAN+SOC single point with density of states (6 atoms, 144 k-points, 1,152-point k-mesh for the density of states): 15 s on 16 vCPUs (AMD EPYC).", "Together these used 20 vCPU-minutes."]}}